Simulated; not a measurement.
{"film": "amorphous AlN", "guest": "Cu", "charge": "+1", "method": "Plane-wave PAW DFT in our DFT code, at Γ, in fixed periodic cells with one added atom of the guest. Many starts were proposed by a learned potential, and r²SCAN found every structure here, with a cutoff of 330 eV, coarse grids and a held total spin. Energies are single points at those structures, with a free spin and the program's search for lower electronic states, in r²SCAN, r²SCAN+rVV10 and PBEsol at 570 eV, and in HSE06 and DD-PBE0 at 510 eV. (The cutoffs are smooth, and the program's warnings quote their upper ends, 10% higher.) Another method may prefer another site, spin or path than r²SCAN's. DD-PBE0 is PBE0 with 1/ε∞ of exact exchange, here 0.23. A full shell with a wide gap was tested for a magnetic state only in r²SCAN. There is no spin–orbit coupling, and no thermal or zero-point term. A cell's highest filled and lowest empty Kohn–Sham levels are given where they lie at the guest, shifted for its images, which can put them outside the gap.", "cells": "The film is modelled by 6 periodic cells, with no surface, which were chosen from 12 for a low energy and a wide gap. First the learned potential PET-MAD-S 1.6 quenched them from the melt at a median rate of about 100 K/ps, with springs to keep hot anions from pairing. r²SCAN, in an earlier build of our DFT code, then aged each by keeping whichever of over 100 local disturbances lowered it, and r²SCAN+rVV10 relaxed it to zero stress. This record uses 3 of them.", "check_against_measurements": "This film and charge haven't been checked. In the method's main check, which it missed, singly charged ions' barriers in SiO₂ and As₂Se₃ were about a quarter too low. Six looser comparisons were from 56% too low to 31% too high, and four disputed or doubtful measurements were missed by factors of 2 to 9.", "known_errors": "Cells' barriers scatter by a median 21% of their mean. A missed chain leaves a barrier too high, and a missed site too low. Searched twice as hard from another seed, 11 barriers under 2.8 eV moved by a mean of 7% (37% at worst). Higher ones are usually too high: 11 moved by a mean of 12% (39% at worst), mostly downwards. The RPA, at r²SCAN's structures, differed from 113 full shells' barriers by a mean of 4%, and VASP's r²SCAN from 14 barriers by 1%. In cells four times as large, 9 barriers at charge +1 moved by a mean of 1.4%, and 3 other saddles weren't found again. Real films have rarer and deeper traps, and other defects, than a few small cells do.", "film_alone": {"atoms_in_a_cell": {"Al": 54, "N": 54}, "density_g_per_cm3": 3.11, "r²SCAN_permittivity_at_Γ_as_a_median_of_three_cells": {"static": 9.71, "optical": 4.26}, "gap_at_Γ_eV": {"r²SCAN": 2.81, "r²SCAN+rVV10": 2.77, "PBEsol": 2.27, "HSE06": 3.54, "DD-PBE0": 4.12}}, "definitions": "A cell's barrier is the highest top on the lowest chain of hops found that takes the guest from its lowest site to a site at least 10 Å away, and counts from the lowest site. The search, in r²SCAN, pulled the guest from the low sites in many directions, ran elastic bands between some of them, converged the saddles that mattered, and relaxed to both sides of each. The other methods were run only at the first site and r²SCAN's one or two highest tops, so they can miss their own highest. It's that atom's own barrier, with no field and no other defect. The charge is the whole cell's, and the barrier has no correction for its images. The film's strain energy is that of its atoms as they stand, with the guest taken away, over the untouched film. Its lasting change compares the last site with the first, each emptied and relaxed. Two of the film's atoms count as bonded up to 0.33 Å over their covalent radii's sum, unless both are Si, Ge, B or P and they share two or more N, O or C neighbours. A bond is listed as broken or made only if their distance also changes by over 0.5 Å, and a metal's contacts with metals, Si or Ge aren't listed.", "this_charge's_mean_energy_over_the_stablest_at_mid-gap_eV": {"r²SCAN": 0.0, "HSE06": 0.0}, "mean_barrier_eV": {"r²SCAN": 2.59, "r²SCAN+rVV10": 2.61, "PBEsol": 2.5, "HSE06": 2.5, "DD-PBE0": 2.51}, "methods_spread_percent_of_r²SCAN's": 4, "methods_agree_on_the_cells'_order": true, "rates": {"about": "log₁₀ of the rate a second of such a move, from each method's mean barrier, with an assumed prefactor of 10¹³ a second, no field, and the film and the charge unchanged. An error of 0.2 eV is 1.5 powers of ten at 400 °C.", "100 °C": {"r²SCAN": -22.0, "r²SCAN+rVV10": -22.3, "PBEsol": -20.8, "HSE06": -20.8, "DD-PBE0": -20.9, "r²SCAN's_slowest_and_fastest_cells": [-25.1, -20.1]}, "400 °C": {"r²SCAN": -6.4, "r²SCAN+rVV10": -6.5, "PBEsol": -5.7, "HSE06": -5.7, "DD-PBE0": -5.8, "r²SCAN's_slowest_and_fastest_cells": [-8.1, -5.4]}}, "by_cell": {"cell 1": {"search": "190 pulls and 13 bands met 56 sites and 12 converged saddles, in 4,922 force calls, of which the last 3,863 gained little or nothing.", "barrier_eV": {"r²SCAN": 2.45, "r²SCAN+rVV10": 2.45, "PBEsol": 2.41, "HSE06": 2.42, "DD-PBE0": 2.42, "RPA on r²SCAN's orbitals, at Γ only, with a screening cutoff of 400 eV": 2.34}, "r²SCAN": {"lowest_site": {"film's_bonds_changed": {"made": {"Al–N": 1}}, "neighbours_Å": "N 1.78, N 1.84", "guest's_Bader_charge_e": 0.35, "cell's_moment_μB": 0, "film's_strain_energy_eV": 1.02, "atoms_within_3.6_Å_of_the_guest_xyz": "N 1.21 1.22 0.48; N -1.28 -1.13 -0.68; Al -1.10 -0.07 -2.16; Al -2.49 -0.50 0.78; Al -0.09 -2.67 -0.42; Al 0.05 2.59 0.90; Al 2.14 0.25 1.78; Al 2.13 1.74 -0.98; N -1.84 -0.32 2.55; N 1.55 -2.40 -1.36; Al -0.28 -1.33 2.90; N -0.30 -2.81 1.57; N -0.93 3.14 -0.57; N -3.11 1.14 0.29; N 0.21 -0.22 -3.36; Al -2.41 2.20 -1.07; Al 1.78 -1.14 -2.71; N 2.62 0.41 -2.19; N 1.13 -0.14 3.30; N -0.28 2.35 2.63"}, "highest_top": {"distance_from_the_lowest_site_Å": 9.9, "film's_bonds_changed_since_then": {"broken": {"Al–N": 2}}, "neighbours_Å": "N 1.88, N 1.93, Al 2.19, N 2.27, Al 2.31, Al 2.35, N 2.58", "guest's_Bader_charge_e": 0.29, "cell's_moment_μB": 0, "highest_filled_level": {"over_the_film's_valence_edge_eV": -0.13, "share_on_the_guest": 0.47}, "film's_strain_energy_eV": 2.17, "atoms_within_3.6_Å_of_the_guest_xyz": "N -1.26 1.40 0.05; N 0.02 -1.55 1.16; Al -1.70 -1.37 -0.19; N 1.46 1.44 0.97; Al 1.62 -0.44 1.58; Al 0.30 2.31 -0.32; N 1.38 1.41 -1.67; Al 2.70 0.95 -0.39; N 2.82 -0.86 0.23; N 1.24 -1.64 -2.25; Al -2.53 1.28 -1.23; N -2.68 -0.51 -1.60; Al -2.44 1.83 1.33; Al 1.61 0.02 -2.92; Al 0.02 -3.30 0.51; Al 2.32 -2.26 -0.82; Al -0.90 -1.74 2.76; N -1.22 -3.05 -0.91"}, "hops": [{"top_eV": 2.25, "neighbours_at_the_top_Å": "N 1.96, N 2.03, Al 2.25, Al 2.27, Al 2.35, N 2.41, N 2.54, N 2.61, Al 2.80", "next_site_eV": 1.45, "neighbours_there_Å": "N 1.87, N 1.95, Al 2.32, Al 2.36, Al 2.50", "guest_moves_Å": 5.7, "film's_largest_move_Å": 0.5, "lesser_sites_passed": 2}, {"top_eV": 2.11, "neighbours_at_the_top_Å": "N 2.05, N 2.10, Al 2.24, Al 2.33, Al 2.34, N 2.38, N 2.44, Al 2.64", "next_site_eV": 0.91, "neighbours_there_Å": "N 2.03, N 2.04, N 2.18, Al 2.42, Al 2.46, Al 2.48, N 2.55", "guest_moves_Å": 3.7, "film's_largest_move_Å": 0.2}, {"top_eV": 2.45, "neighbours_at_the_top_Å": "N 1.88, N 1.93, Al 2.19, N 2.27, Al 2.31, Al 2.35, N 2.58", "next_site_eV": 1.21, "neighbours_there_Å": "N 2.05, N 2.08, N 2.15, Al 2.31, Al 2.43, Al 2.50, Al 3.10", "guest_moves_Å": 3.5, "film's_largest_move_Å": 0.2}], "film's_bonds_changed_at_the_end": {"broken": {"Al–N": 1}}, "lasting_change_in_the_film_eV": 0.0}}, "cell 2": {"search": "5 paths that a learned potential proposed, 256 pulls and 20 bands met 100 sites and 26 converged saddles, in 7,797 force calls, of which the last 3,806 gained little or nothing.", "barrier_eV": {"r²SCAN": 2.48, "r²SCAN+rVV10": 2.52, "PBEsol": 2.45, "HSE06": 2.38, "DD-PBE0": 2.4}, "r²SCAN": {"lowest_site": {"film's_bonds_changed": {"broken": {"Al–N": 2}, "made": {"Al–N": 2}}, "neighbours_Å": "N 1.85, N 1.91, Al 2.42, Al 2.52, N 2.56, Al 2.85", "guest's_Bader_charge_e": 0.31, "cell's_moment_μB": 0, "film's_strain_energy_eV": 0.93, "atoms_within_3.6_Å_of_the_guest_xyz": "N -0.76 -0.40 1.64; N 0.23 1.06 -1.57; Al 2.10 1.14 -0.36; Al -1.68 1.49 -1.13; N 2.49 -0.56 0.25; Al -2.48 -0.82 0.90; Al -0.81 1.43 2.24; N -0.68 2.62 0.80; Al 1.90 -1.94 -0.88; Al 0.29 -0.27 -2.93; N -3.01 0.78 0.09; Al -0.10 -1.85 2.51; N -2.44 -2.32 -0.35; N 2.02 -1.10 -2.55; N 0.65 -3.38 -0.72; N -2.67 0.16 -2.33; Al -0.99 -3.44 0.23"}, "highest_top": {"distance_from_the_lowest_site_Å": 7.5, "film's_bonds_changed_since_then": {"broken": {"Al–N": 4}, "made": {"Al–N": 4}}, "neighbours_Å": "N 1.89, N 1.93, Al 2.25, Al 2.29, Al 2.32, N 2.43, N 2.50, N 2.54", "guest's_Bader_charge_e": 0.26, "cell's_moment_μB": 0, "highest_filled_level": {"over_the_film's_valence_edge_eV": 0.25, "share_on_the_guest": 0.45}, "film's_strain_energy_eV": 2.35, "atoms_within_3.6_Å_of_the_guest_xyz": "N -1.66 0.91 -0.13; N 1.89 -0.03 -0.39; Al 1.64 -0.65 1.40; Al -1.61 0.25 1.61; Al 1.01 -0.31 -2.06; N -0.69 -1.20 -2.00; Al -1.46 0.52 -1.92; N -0.61 -2.34 0.62; N 0.03 -0.04 2.54; N 0.06 1.26 -2.74; Al 2.51 1.73 -0.60; Al -1.65 -2.49 -0.94; N 1.21 3.08 -0.48; Al -2.55 2.35 0.43; Al 0.89 -3.40 0.47; Al 1.05 1.41 3.10"}, "hops": [{"top_eV": 2.07, "neighbours_at_the_top_Å": "N 1.89, N 1.95, Al 2.20, Al 2.29, Al 2.33", "next_site_eV": 0.92, "neighbours_there_Å": "N 1.86, N 1.96, Al 2.38, Al 2.61, Al 2.81", "guest_moves_Å": 3.1, "film's_largest_move_Å": 1.5, "lesser_sites_passed": 2}, {"top_eV": 2.18, "neighbours_at_the_top_Å": "N 1.93, N 2.19, Al 2.26, Al 2.31, Al 2.32, N 2.36", "next_site_eV": 1.73, "neighbours_there_Å": "N 1.90, N 1.93, Al 2.26, Al 2.38, N 2.39, Al 2.44", "guest_moves_Å": 3.5, "film's_largest_move_Å": 1.2, "lesser_sites_passed": 2}, {"top_eV": 2.18, "neighbours_at_the_top_Å": "N 2.04, N 2.11, Al 2.32, Al 2.36, N 2.37, Al 2.38, N 2.39, N 2.45", "next_site_eV": 1.2, "neighbours_there_Å": "N 1.92, N 1.99, N 2.16, Al 2.33, Al 2.46, Al 3.08", "guest_moves_Å": 2.7, "film's_largest_move_Å": 0.8}, {"top_eV": 2.05, "neighbours_at_the_top_Å": "N 2.01, N 2.12, N 2.20, N 2.20, Al 2.32, Al 2.37, Al 2.45, Al 2.46", "next_site_eV": 0.85, "neighbours_there_Å": "N 1.90, N 2.05, N 2.06, Al 2.47, Al 2.49", "guest_moves_Å": 3.2, "film's_largest_move_Å": 1.1, "lesser_sites_passed": 1}, {"top_eV": 2.48, "neighbours_at_the_top_Å": "N 1.89, N 1.93, Al 2.25, Al 2.29, Al 2.32, N 2.43, N 2.50, N 2.54", "next_site_eV": 1.85, "neighbours_there_Å": "N 1.94, N 2.05, N 2.13, N 2.16, Al 2.29, Al 2.36, Al 2.38", "guest_moves_Å": 2.2, "film's_largest_move_Å": 0.9}, {"top_eV": 2.43, "neighbours_at_the_top_Å": "N 1.97, N 2.04, N 2.08, Al 2.20, Al 2.27, N 2.45", "next_site_eV": 2.0, "neighbours_there_Å": "N 1.85, N 1.89, Al 2.36, Al 2.41", "guest_moves_Å": 2.4, "film's_largest_move_Å": 0.8}], "film's_bonds_changed_at_the_end": {"broken": {"Al–N": 3}, "made": {"Al–N": 3}}, "lasting_change_in_the_film_eV": 0.51}}, "cell 3": {"search": "4 paths that a learned potential proposed, 250 pulls and 19 bands met 68 sites and 34 converged saddles, in 8,233 force calls, of which the last 4,721 gained little or nothing.", "barrier_eV": {"r²SCAN": 2.82, "r²SCAN+rVV10": 2.86, "PBEsol": 2.65, "HSE06": 2.7, "DD-PBE0": 2.71}, "r²SCAN": {"lowest_site": {"film's_bonds_changed": "none", "neighbours_Å": "N 1.90, N 1.93, Al 2.52, Al 3.08", "guest's_Bader_charge_e": 0.36, "cell's_moment_μB": 0, "film's_strain_energy_eV": 0.77, "atoms_within_3.6_Å_of_the_guest_xyz": "N 1.84 0.36 -0.30; N -1.80 -0.63 -0.30; Al -0.52 -0.35 -2.44; Al -1.56 -1.78 1.18; Al 1.51 1.69 -1.61; Al 2.28 -1.31 -0.95; N -0.91 -0.75 2.56; N 0.93 -1.53 -2.47; Al -0.43 2.95 0.75; Al 0.66 -1.73 2.48; Al -2.95 0.92 0.04; N 0.02 1.39 -2.77; N -1.94 2.43 -0.34; Al 2.92 0.55 1.19; N -0.05 -3.00 1.36; N 1.05 3.14 -0.47; N 2.14 -0.54 2.53; Al -1.60 0.90 2.95; N -0.34 2.37 2.56; Al -2.68 -1.69 -1.51; Al 1.24 1.44 2.99; Al -1.33 2.58 -2.12"}, "highest_top": {"distance_from_the_lowest_site_Å": 9.1, "film's_bonds_changed_since_then": {"broken": {"Al–N": 1}}, "neighbours_Å": "N 2.07, N 2.08, N 2.20, N 2.23, Al 2.28, Al 2.42, Al 2.45, Al 2.54, Al 2.58", "guest's_Bader_charge_e": 0.37, "cell's_moment_μB": 0, "highest_filled_level": {"over_the_film's_valence_edge_eV": -0.23, "share_on_the_guest": 0.53}, "film's_strain_energy_eV": 1.84, "atoms_within_3.6_Å_of_the_guest_xyz": "N 0.57 1.98 0.14; N 1.62 -0.59 1.17; N -1.60 -1.06 1.09; N -0.20 -1.28 -1.81; Al -1.85 -0.85 -1.02; Al -0.05 -0.76 2.30; Al 1.98 -1.34 -0.53; Al 2.27 1.09 0.31; Al -1.37 2.18 -0.03; N -2.18 1.00 -1.26; N 2.34 0.32 -1.49; Al 1.42 2.14 -1.64; Al -2.94 0.15 1.66; N -0.56 0.73 3.34; N -2.53 1.95 1.43"}, "hops": [{"top_eV": 2.81, "neighbours_at_the_top_Å": "N 1.94, N 2.06, Al 2.39, Al 2.39, Al 2.40, N 2.45", "next_site_eV": 2.26, "neighbours_there_Å": "N 1.80, N 1.81, Al 2.31", "guest_moves_Å": 3.2, "film's_largest_move_Å": 1.1}, {"top_eV": 2.66, "neighbours_at_the_top_Å": "N 1.88, N 2.03, N 2.14, Al 2.31, Al 2.32, Al 2.40, Al 2.60, Al 2.89", "next_site_eV": 1.82, "neighbours_there_Å": "N 1.98, N 2.14, N 2.19, Al 2.35, Al 2.45, Al 2.61, Al 2.96", "guest_moves_Å": 3.7, "film's_largest_move_Å": 1.0, "lesser_sites_passed": 1}, {"top_eV": 2.05, "neighbours_at_the_top_Å": "N 1.88, N 1.91, Al 2.39, Al 2.41, N 2.53", "next_site_eV": 1.79, "neighbours_there_Å": "N 1.87, N 1.91, N 2.25, Al 2.31, Al 2.45, Al 2.46", "guest_moves_Å": 1.0, "film's_largest_move_Å": 0.9}, {"top_eV": 2.46, "neighbours_at_the_top_Å": "N 1.87, N 2.12, Al 2.17, N 2.26, Al 2.28, N 2.29, Al 2.71", "next_site_eV": 2.27, "neighbours_there_Å": "N 1.91, N 2.03, N 2.11, Al 2.24, Al 2.29, Al 2.47", "guest_moves_Å": 1.6, "film's_largest_move_Å": 0.2}, {"top_eV": 2.82, "neighbours_at_the_top_Å": "N 2.07, N 2.08, N 2.20, N 2.23, Al 2.28, Al 2.42, Al 2.45, Al 2.54, Al 2.58", "next_site_eV": 2.47, "neighbours_there_Å": "N 1.90, N 2.12, N 2.14, Al 2.36, Al 2.47, Al 2.52, N 2.62, Al 2.63, N 2.63", "guest_moves_Å": 1.6, "film's_largest_move_Å": 1.0}, {"top_eV": 2.67, "neighbours_at_the_top_Å": "N 1.94, N 2.04, Al 2.31, Al 2.35, N 2.44, N 2.46, N 2.48, Al 2.50", "next_site_eV": 2.4, "neighbours_there_Å": "N 1.95, N 1.98, N 2.07, Al 2.33, Al 2.33, Al 2.45, Al 2.80", "guest_moves_Å": 1.8, "film's_largest_move_Å": 0.3}], "film's_bonds_changed_at_the_end": {"broken": {"Al–N": 1}, "made": {"Al–N": 1}}, "lasting_change_in_the_film_eV": 0.0}}}, "doubts": ["Some of these results are doubtful; see the notes after them."], "notes_on_the_results": {"doubts": ["In cell 2 the guest leaves the film damaged, so a lower way probably exists, which may be a collective one."]}, "run_times": ["further relaxations at one charge, in r²SCAN at the searches' cutoff, in our DFT code, 3 runs (109 atoms): 48 to 66 s each on one H200.", "a stretch of the search for hops, in r²SCAN at the searches' cutoff, in our DFT code, 5 runs (109 atoms): 257 to 443 s each on one H200.", "bands that could complete a lower chain, in r²SCAN at the searches' cutoff, in our DFT code, 3 runs (109 atoms): 21 to 35 s each on one H100.", "single points in r²SCAN, with the search for lower states, in our DFT code, 9 runs (108 to 109 atoms): 41 to 262 s each on 8 vCPUs (AMD EPYC, Intel Xeon).", "single points in r²SCAN, then r²SCAN+rVV10, then PBEsol, with the search for lower states, in our DFT code, 8 runs (109 atoms): 52 to 78 s each on 8 vCPUs (AMD EPYC).", "single points in HSE06, then DD-PBE0, with the search for lower states, in our DFT code, 8 runs (109 atoms): 12 to 19 s each on one H200.", "relaxations of the film with the guest taken out, in r²SCAN at the searches' cutoff, in our DFT code, 3 runs (108 atoms): 71 to 97 s each on 4 vCPUs (AMD EPYC).", "single point with r²SCAN, then the RPA, in our DFT code, 2 runs (109 atoms): 29 to 31 s each on one H200.", "searches for saddles and their ends with a learned potential, and not DFT, 4 runs (109 atoms): 352 to 382 s each on one shared H100.", "saddles from proposed paths, in r²SCAN at the searches' cutoff, in our DFT code, 2 runs (109 atoms): 51 to 53 s each on one H200."]}